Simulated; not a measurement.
{"formula": "TmTe", "space_group": "Fm-3m", "property": "the elastic constants, and the bulk, shear and Young's moduli, in a hybrid", "method": {"name": "small strains in a hybrid, starting from the crystal as relaxed in HSEsol", "program": "dft", "run_in": "HSEsol", "as_run": ["The DFT code strained the relaxed crystal in HSEsol. Its stresses aren't corrected for its coarse k-mesh, since r²SCAN may not hold this insulator's state."], "in_general": "The crystal is strained slightly along each independent direction, in the hybrid that relaxed it and its own magnetic order. Each cell's atoms are relaxed on a coarse k-mesh, and r²SCAN's change of stress on a fine one corrects for that, except in a magnetic or correlated insulator, or where a strain nearly closes r²SCAN's gap. The moduli are Hill's means at 0 K. The DFT code relaxes the crystal and each strained cell's atoms, and gives the stresses. Our own scripts combine them and fit the constants.", "caveats": ["Its ground states have the 4f electrons of Tm in the valence, without multiplets, so a moment is a spin moment alone. The real Tm²⁺ ion also has a larger orbital moment."]}, "caution": "Some of these results are doubtful; see the notes after them.", "structure": {"cell": {"a": 6.325}, "sites": [["Tm", "4a", 0, 0, 0], ["Te", "4b", 0.5, 0.5, 0.5]], "relaxed_in": "HSEsol", "starting_structure": "a measured one from the Crystallography Open Database"}, "values": {"bulk_modulus_in_GPa": 41, "shear_modulus_in_GPa": 29, "Young's_modulus_in_GPa": 70}, "notes_on_the_results": {"notes": ["The DFT code strained the relaxed crystal in HSEsol. Its stresses aren't corrected for its coarse k-mesh, since r²SCAN may not hold this insulator's state.", "Elastic constants in GPa (atoms relaxed under strains of about 1%, averaged over magnetic domains): C₁₁ = 104, C₁₂ = 9.5, C₄₄ = 20.2.", "A polycrystal, by Hill's mean: bulk modulus 40.9 GPa, shear modulus 28.6 GPa, Young's modulus 69.6 GPa, Poisson's ratio 0.22."]}, "run_times": {"this_calculation": ["HSEsol relaxation in a fixed cell for the elastic constants, 7 runs (8 atoms, 64 k-points, spin-polarised, 1 step): 3.4 to 7.2 min each on 16 vCPUs (AMD EPYC), summing to 36 min."]}}